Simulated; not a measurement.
{"formula": "Cs3AgO2", "space_group": "Pnnm", "property": "band gap", "method": {"name": "HSE06, without phonons or spin–orbit coupling, but for the values that name the coupling", "program": "dft", "known_error": "In our tests on 80 compounds of Cu or Ag, HSE06 missed the measured gap by 0.35 eV on average, and was usually too narrow."}, "notes": ["Coordinates of k are in the reciprocal axes of the conventional cell."], "values": {"band_gap_eV": 2.86, "gap_type": "direct", "valence_top_at": "zone-boundary point k = (0, 0.5, 0.5)", "conduction_bottom_at": "zone-boundary point k = (0, 0.5, 0.5)", "least_direct_gap_eV": 2.86, "band_gap_with_spin_orbit_eV": 2.84}, "structure": {"cell": {"a": 6.1, "b": 12.005, "c": 4.593}, "sites": [["Cs", "2a", 0, 0, 0], ["Cs", "4g", 0.3784, 0.2468, 0], ["Ag", "2c", 0, 0.5, 0], ["O", "4g", 0.234, 0.6187, 0]], "relaxed_in": "r²SCAN+rVV10", "starting_structure": "a calculated one from the Open Quantum Materials Database"}, "ground_state": {"method": "r²SCAN+rVV10", "program": "dft", "energy_above_hull_meV_per_atom": 23, "band_gap_eV": 1.93, "magnetic_order": "none"}, "notes_on_the_results": {"notes": ["The gap with spin–orbit coupling is HSE06's, less the 0.02 eV that the coupling takes from the gap in r²SCAN on this structure.", "The remaining notes are on the crystal's structure and ground state.", "The crystal lies 23 meV per atom above another structure of this formula, one built by analogy with a form of Cs₃AuO₂, in space group P2_1/c."]}, "run_times": {"this_property": ["HSE06 single point (12 atoms, 32 k-points): 17 s on 16 vCPUs (AMD EPYC).", "r²SCAN single point, 2 runs (12 atoms): 10 s (36 k-points) and 26 s (126 k-points) on 4 vCPUs (Intel Xeon).", "r²SCAN single point with band energies (12 atoms, 36 k-points, bands at 68 k-points): 12 s on 16 vCPUs (Intel Xeon).", "r²SCAN single point with band energies (12 atoms, 36 k-points, bands at 16 k-points): 17 s on 4 vCPUs (Intel Xeon).", "r²SCAN+SOC single point with band energies (12 atoms, 36 k-points, with a search for the band edges over many further k-points): 20 s on 16 vCPUs (Intel Xeon).", "Together these used 17 vCPU-minutes.", "Of these, the runs added for a study of the band edges with spin–orbit coupling (methods run: r²SCAN, r²SCAN+SOC) used 12 vCPU-minutes.", "A calculation may also rest on runs that weren't added for it."]}}